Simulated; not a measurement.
{"formula": "ZrNiAl", "space_group": "P-62m", "property": "surface energy and work function", "of": {"face": "(1 0 -1 0)", "termination": "Zr, with Ni at 0.45 Å beneath it as cut"}, "method": {"name": "r²SCAN on a slab", "program": "dft", "known_error": "In our r²SCAN tests, work functions were 0.2 eV too low on average and up to 0.7 (37 faces of 16 crystals), and five elements' mean surface energies within 21% of measurement; compounds' are untested."}, "notes": ["The slab has no spin, so any moment that Ni would take up at the face is left out.", "The surface stress is rough: in our test on one face of a metal, it went from 0.8 to 1.9 N/m with the mesh and the thickness.", "The cut breaks 16.7 Zr–Al (2.93 Å), 16.7 Zr–Ni (2.71 Å), 16.7 Zr–Zr (3.61 Å) and 8.4 Ni–Al (2.64 Å) bonds per nm², for the two new faces together.", "The slab is bare and stoichiometric. A learned potential (PET-OMat) chose its cut and starting positions, from which r²SCAN relaxed it. A reconstruction may have been missed, and no other thickness was tried."], "values": {"surface_energy_J_per_m2": 2.3, "work_function_eV": 3.7, "tensile_surface_stress_averaged_over_directions_N_per_m": 2.0, "outer_atoms_move_out_from_slab_middle_A": {"Zr": -0.14}}, "structure": {"cell": {"a": 6.882, "c": 3.475}, "sites": [["Zr", "3f", 0.4093, 0, 0], ["Ni", "1a", 0, 0, 0], ["Ni", "2d", "1/3", "2/3", 0.5], ["Al", "3g", 0.7521, 0, 0.5]], "relaxed_in": "r²SCAN", "starting_structure": "a calculated one from the Materials Project", "slab": {"atoms": 27, "thickness_A": 17.9, "surface_cell": {"a": 3.48, "b": 6.88, "gamma": 90.0}}}, "ground_state": {"method": "r²SCAN", "program": "dft", "energy_above_hull_meV_per_atom": 0, "magnetic_order": "none"}, "run_times": {"this_property": ["The learned potential PET-OMat, first guess at the structure, which DFT may not use (9 atoms): 9 s on 4 vCPUs (AMD EPYC).", "The learned potential PET-OMat, screening and relaxations of candidate slabs, 3 runs (at most 112 atoms): from 31 s (1 face) to 3.9 min (10 faces) on 16 vCPUs, summing to 6.2 min.", "r²SCAN relaxation in a fixed cell, 3 runs (cell with vacuum, 5 steps): from 34 s (27 atoms, 36 k-points) to 68 s (45 atoms, 25 k-points) on 16 vCPUs (AMD EPYC), summing to 2.5 min.", "r²SCAN single point, 3 runs (cell with vacuum): from 25 s (27 atoms, 64 k-points) to 73 s (27 atoms, 128 k-points) on 16 vCPUs (AMD EPYC), summing to 2.5 min.", "r²SCAN single point, 3 runs (9 atoms): from 32 s (1,216 k-points) to 1.7 min (1,408 k-points) on 4 vCPUs, summing to 3.7 min.", "Together these used 3.3 vCPU-hours.", "These runs were for 3 cuts of its faces together."]}}